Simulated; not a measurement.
{"formula": "Sr2CaPbSe4", "space_group": "P2/m", "property": "band gap", "method": {"name": "HSE06, without phonons or spin–orbit coupling, but for the values that name the coupling", "program": "dft", "known_error": "In our tests on 56 compounds of Tl, Pb or Bi, HSE06 without spin–orbit coupling missed the measured gap by 0.5 eV on average, and was usually too wide."}, "notes": ["The change that spin–orbit coupling makes to the gap is from HSE06 made self-consistent with it.", "In our tests on 16 gaps under 4 eV, HSE06 with the coupling was 0.2 eV narrower than measured on average, and it can be 1 eV narrower in an ionic crystal.", "Coordinates of k are in the reciprocal axes of the conventional cell."], "structure": {"cell": {"a": 7.509, "b": 4.343, "c": 7.544, "beta": 109.44}, "sites": [["Sr", "1a", 0, 0, 0], ["Sr", "1f", 0, 0.5, 0.5], ["Ca", "1e", 0.5, 0.5, 0], ["Pb", "1g", 0.5, 0, 0.5], ["Se", "2m", 0.2589, 0, 0.7588], ["Se", "2n", 0.2547, 0.5, 0.2452]], "relaxed_in": "r²SCAN+rVV10", "starting_structure": "a calculated one from the Alexandria database"}, "values": {"band_gap_eV": 2.88, "gap_type": "indirect", "valence_top_at": "zone-boundary point k = (0, 0, 0.5)", "conduction_bottom_at": "zone-boundary point k = (0.5, 0, 0)", "least_direct_gap_eV": 2.97, "least_direct_gap_at": "zone-boundary point k = (0.5, 0, 0)", "band_gap_with_spin_orbit_eV": 2.51, "least_direct_gap_with_spin_orbit_eV": 2.57}, "ground_state": {"method": "r²SCAN+rVV10", "program": "dft", "energy_above_hull_meV_per_atom": 21, "band_gap_eV": 2.53, "band_gap_with_spin_orbit_eV": 2.21, "magnetic_order": "none"}, "run_times": {"this_property": ["HSE06 single point with band energies (8 atoms, 48 k-points, bands at 7 k-points): 23 s on 16 vCPUs (Intel Xeon).", "HSE06 single point (8 atoms, 16 k-points): 13 s on 16 vCPUs (Intel Xeon).", "HSE06+SOC single point (8 atoms, 16 k-points): 86 s on 16 vCPUs (Intel Xeon).", "Together these used 33 vCPU-minutes."]}}